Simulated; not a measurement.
{"material": "amorphous In₇₇Sn₂₃ oxide", "nominal_atomic_percent": {"In": 29.45, "O": 61.76, "Sn": 8.8}, "how_its_cells_were_made": "The learned potential PET-MAD-S 1.6 cooled 6 melts of about 102 atoms (starting temperature 3500 to 3700 K) at 78 to 240 K/ps, with its pressure corrected to DFT's, to 45% of their starting temperature, and then to 300 K in a few ps. VASP, in r²SCAN+rVV10 without spin, then relaxed each glass's atoms and volume at 0 K. Springs kept the hot anions from pairing. So fast a quench leaves more disorder than a real glass has, and the composition may really crystallise or unmix.", "cell": "Number 5 of 6. One cell's values scatter about the glass's.", "atoms_in_the_cell": {"In": 30, "O": 63, "Sn": 9}, "structure": {"method": "A learned potential's quench, last relaxed in r²SCAN+rVV10 by our DFT code.", "cubic_cell_side_angstrom": 10.937, "positions_angstrom": {"In": [[0.17, 3.75, 0.91], [10.93, 8.81, 1.77], [4.06, 9.84, 9.23], [7.25, 2.13, 5.2], [3.52, 8.0, 1.32], [2.25, 6.35, 9.81], [6.69, 9.91, 0.24], [5.47, 1.83, 9.56], [5.66, 7.9, 6.78], [1.78, 5.62, 3.0], [8.97, 6.41, 1.1], [3.9, 4.28, 0.76], [1.38, 2.17, 3.31], [4.53, 4.53, 8.24], [7.4, 5.02, 6.55], [1.75, 2.68, 9.03], [9.69, 8.44, 9.64], [6.11, 6.99, 9.95], [2.31, 7.51, 6.94], [9.68, 4.31, 3.91], [2.77, 9.38, 4.31], [9.87, 2.14, 6.9], [4.78, 6.66, 4.02], [6.62, 4.2, 2.02], [1.83, 4.5, 6.13], [7.64, 3.97, 9.9], [1.38, 0.08, 0.16], [4.38, 3.44, 4.34], [7.43, 10.28, 7.63], [4.35, 0.89, 1.92]], "O": [[9.21, 8.7, 5.16], [9.15, 7.99, 2.52], [3.83, 3.33, 6.55], [8.2, 0.29, 4.18], [4.85, 0.58, 7.96], [2.08, 3.74, 1.88], [5.02, 8.52, 0.09], [4.36, 5.66, 10.09], [10.3, 10.24, 10.66], [2.26, 0.9, 1.85], [7.6, 0.18, 9.6], [2.94, 8.08, 8.84], [4.85, 0.24, 10.85], [4.36, 10.1, 3.14], [5.93, 6.16, 7.91], [4.75, 2.86, 2.36], [10.87, 6.76, 8.43], [3.63, 3.03, 9.79], [0.79, 3.88, 4.48], [6.5, 6.62, 5.29], [0.89, 6.52, 5.75], [6.3, 3.37, 8.33], [0.36, 3.7, 7.51], [6.19, 3.94, 5.19], [0.78, 9.23, 3.8], [7.7, 2.79, 3.14], [6.42, 8.3, 3.31], [0.06, 0.68, 5.55], [3.23, 5.18, 4.52], [6.08, 3.18, 0.18], [2.97, 7.54, 3.23], [6.76, 0.09, 2.04], [7.14, 5.62, 0.29], [8.87, 3.49, 5.67], [9.07, 6.15, 5.49], [8.07, 5.52, 2.98], [4.99, 5.49, 2.31], [1.12, 4.55, 9.97], [2.18, 10.8, 9.17], [1.88, 9.17, 0.92], [2.5, 6.21, 0.95], [8.86, 8.61, 7.78], [9.55, 4.69, 10.8], [8.62, 1.95, 0.49], [3.02, 1.79, 4.49], [1.99, 1.68, 7.24], [0.45, 1.94, 10.55], [3.92, 7.9, 5.66], [2.87, 10.37, 6.17], [8.46, 5.35, 8.33], [2.71, 5.55, 7.76], [10.34, 2.54, 2.61], [0.68, 8.93, 6.9], [10.73, 5.42, 2.36], [7.81, 8.2, 10.68], [10.63, 7.41, 0.21], [6.5, 9.56, 5.87], [5.47, 1.02, 4.93], [10.1, 10.76, 2.42], [10.42, 0.52, 8.19], [5.91, 8.95, 8.58], [8.02, 1.12, 6.83], [9.24, 2.84, 8.92]], "Sn": [[8.05, 7.3, 4.06], [8.63, 1.24, 2.31], [6.27, 10.22, 3.98], [10.17, 7.5, 6.57], [10.09, 10.29, 4.4], [10.3, 4.85, 8.88], [9.49, 1.06, 9.91], [3.83, 1.25, 6.32], [1.17, 10.8, 7.31]]}}, "density": {"method": "The volume that VASP's r²SCAN+rVV10 gave after the learned potential's quench.", "known_error": "It was 4% from the measured density (root mean square) in 45 oxide glasses and dense films.", "g_per_cm3": 7.01}, "thermal_conductivity": {"method": "Calculated by the harmonic theory of Allen and Feldman, in r²SCAN+rVV10 without spin, by our plane-wave PAW DFT code. That relaxed the cell's atoms again at its volume, to 0.003 eV/Å, and found its force constants by perturbation theory, at 500 eV and Γ. They were interpolated to 4×4×4 wavevectors, with the long-ranged forces of the Born charges. A mode's diffusivity sums its couplings to the others by the heat flux, and we gave that sum's delta function a Gaussian's standard deviation of 1 meV, which is four spacings of the lower half of the modes. The modes have Bose–Einstein statistics, and the structure is frozen at every temperature. Anharmonicity, the long free paths of sound waves, any electrons' heat and a film's interfaces are left out.", "known_error": "It usually reads low, and it failed its check on films. For about 55 bulk oxide glasses at room temperature, it gave a median 0.8 of the measured value, and 0.65 to 1.1 for eight in ten. About a quarter of those were measured as diffusivities, which we multiplied by our own heat capacities. For 19 oxide and nitride films the median was 0.8 too, but that range was 0.5 to 1.6, and it predicted the changes between one laboratory's films no better than assuming none. In–Zn and In–Ga–Zn oxides read 0.45 to 0.75, and no oxide of Hf or Zr could be checked. Other temperatures are nearly unchecked, and the cold values can be much lower still, as Si₃N₄'s was at 100 K.", "at_300_k_w_per_m_k": 0.833, "along_x_y_and_z_at_300_k_w_per_m_k": [0.796, 0.839, 0.865], "by_temperature_w_per_m_k": {"100 K": 0.451, "150 K": 0.602, "200 K": 0.709, "250 K": 0.782, "300 K": 0.833, "400 K": 0.894, "500 K": 0.926, "600 K": 0.946}}, "dielectric_response": {"method": "Perturbation theory in r²SCAN+rVV10 by our DFT code, on a shifted 2×2×2 mesh, with the ions' part from the harmonic modes at Γ. One soft mode can dominate that part in a cell.", "known_error": "These weren't themselves checked against measurements. In 356 oxide cells both constants were a median 2% above those of a method in VASP, whose static constant erred by about 25% against measured oxides. That one was 1.6 to 1.8 times too high for five of nine films with much La or Zr, and only 0.4 to 0.6 of the four highest measured constants, those of Nb₂O₅, SrTa₂O₆, LaLuO₃ and a bismuth borate.", "electronic_dielectric_constant": 4.58, "static_dielectric_constant": 16.7, "mean_born_charges_e": {"In": 3.32, "O": -2.17, "Sn": 4.1}}, "notes_on_the_results": {"remarks": ["2 of the 6 melts showed Bragg peaks at first, and ended amorphous only when cooled again, faster."]}, "run_times": ["r²SCAN+rVV10 relaxation, perturbation theory with a field and Allen–Feldman sums in our DFT code (102 atoms): 760 s on 16 vCPUs (AMD EPYC)."]}